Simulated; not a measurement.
{"formula": "AlTa(PO4)2(SO4)", "space_group": "Cc", "property": "dielectric response", "method": {"name": "r²SCAN perturbation theory, at 0 K", "program": "dft", "known_error": "In our tests against measurements, in r²SCAN, electronic permittivities under 5, in transition metals' compounds, were typically 10% off (4 crystals), and static ones under 20 were 4% off (85, mostly measured at room temperature)."}, "notes": ["The indices and the reflectance, at normal incidence, hold well below the gap and above the vibrations, and the polarisability is by Clausius and Mossotti's relation. A single permittivity is a mean over directions, and the single index and the reflectance follow from the mean electronic permittivity. The principal indices are listed lowest first, and the birefringence is their spread.", "Tensors have x along a and y in the plane of a and b, and a Born tensor is that of the atom at its site's listed position, with a row for each direction of the field. An element's sites are numbered in the structure's order.", "The listed frequencies are harmonic, at Γ and transverse, with each degenerate set given once. Stability away from Γ wasn't calculated.", "The static permittivity is for a cell that keeps its shape, so it leaves out any part from a piezoelectric strain.", "The values leave out spin–orbit coupling.", "The remaining notes are on the crystal's structure and ground state.", "In a wide-gap oxide of Ti, V, Nb, Ta, Mo or W, the gap in r²SCAN is typically 0 to 15% below the measured edge of absorption, by our tests."], "caution": "Some of these results are doubtful; see the notes after them.", "structure": {"cell": {"a": 14.701, "b": 8.468, "c": 8.758, "beta": 124.3}, "sites": [["Al", "4a", -0.003, 0.2479, -0.0013], ["Ta", "4a", 0.217, 0.2587, 0.6467], ["P", "4a", 0.0934, 0.4697, 0.8118], ["P", "4a", 0.4675, 0.4091, 0.8063], ["S", "4a", 0.254, 0.1159, 0.3194], ["O", "4a", 0.0311, 0.3689, 0.8616], ["O", "4a", 0.024, 0.424, 0.1493], ["O", "4a", 0.0717, 0.1712, 0.4741], ["O", "4a", 0.1518, 0.1801, 0.1647], ["O", "4a", 0.1682, 0.3623, 0.7792], ["O", "4a", 0.1822, 0.4319, 0.483], ["O", "4a", 0.2638, 0.1329, 0.4963], ["O", "4a", 0.258, 0.0588, 0.798], ["O", "4a", 0.346, 0.1889, 0.3283], ["O", "4a", 0.3685, 0.3284, 0.7974], ["O", "4a", 0.4696, 0.4182, 0.3427], ["O", "4a", 0.4596, 0.3739, 0.631]], "relaxed_in": "r²SCAN", "starting_structure": "a calculated one from the Materials Project"}, "values": {"static_permittivity": 8.14, "electronic_permittivity": 2.82, "ionic_permittivity": 5.32, "refractive_index": 1.68, "principal_refractive_indices": [1.658, 1.683, 1.7], "birefringence": 0.042, "reflectance_below_the_gap": 0.064, "electronic_polarisability_Å3_per_formula_unit": 20.3, "static_permittivity_tensor": [[8.45, 0, 0.42], [0, 7.98, 0], [0.42, 0, 8.0]], "electronic_permittivity_tensor": [[2.87, 0, 0.05], [0, 2.83, 0], [0.05, 0, 2.76]], "born_charges_e": [{"site": "Al", "mean": 3.59, "tensor": [[3.66, 0.34, 0.15], [-0.39, 3.63, -0.01], [-0.06, -0.06, 3.49]]}, {"site": "Ta", "mean": 6.65, "tensor": [[6.79, 0.28, 0.35], [-0.1, 6.6, -0.12], [-0.09, 0.06, 6.56]]}, {"site": "P1", "mean": 4.15, "tensor": [[3.97, -0.6, -0.58], [-0.2, 4.44, 0.79], [-0.85, 0.79, 4.04]]}, {"site": "P2", "mean": 4.19, "tensor": [[4.9, -0.11, 0.79], [-0.08, 3.73, -0.13], [1.35, 0.48, 3.96]]}, {"site": "S", "mean": 4.22, "tensor": [[4.02, -0.27, -0.5], [-0.49, 4.66, 0.68], [0.02, 1.22, 3.99]]}, {"site": "O1", "mean": -1.73, "tensor": [[-2.07, -0.76, 0.56], [-0.69, -1.75, 0.27], [0.61, 0.28, -1.37]]}, {"site": "O2", "mean": -1.62, "tensor": [[-1.16, -0.26, -0.1], [-0.02, -1.82, -0.55], [0.05, -0.55, -1.88]]}, {"site": "O3", "mean": -2.23, "tensor": [[-2.4, -1.0, -1.75], [-0.78, -1.55, -0.93], [-1.46, -0.92, -2.73]]}, {"site": "O4", "mean": -1.49, "tensor": [[-1.48, 0.36, -0.63], [0.53, -1.26, 0.43], [-0.62, 0.25, -1.72]]}, {"site": "O5", "mean": -2.27, "tensor": [[-3.05, 1.46, 1.03], [1.71, -2.13, -0.81], [1.58, -1.03, -1.64]]}, {"site": "O6", "mean": -2.14, "tensor": [[-1.01, -0.27, 0.23], [0.06, -2.71, 1.83], [0, 1.62, -2.7]]}, {"site": "O7", "mean": -1.92, "tensor": [[-2.03, 0.6, 1.36], [0.83, -1.36, -0.95], [1.17, -0.69, -2.39]]}, {"site": "O8", "mean": -2.16, "tensor": [[-0.92, -0.5, 0.2], [-0.37, -4.07, 1.19], [0.13, 1.61, -1.47]]}, {"site": "O9", "mean": -1.56, "tensor": [[-2.28, -0.55, -0.36], [-0.62, -1.24, -0.28], [-0.51, -0.39, -1.14]]}, {"site": "O10", "mean": -2.28, "tensor": [[-3.81, -1.15, -1.23], [-0.85, -1.33, -0.32], [-1.61, -0.66, -1.69]]}, {"site": "O11", "mean": -1.76, "tensor": [[-1.27, -0.16, -0.04], [-0.29, -2.62, 0.58], [-0.07, 0.64, -1.38]]}, {"site": "O12", "mean": -1.65, "tensor": [[-1.82, 0.35, 0.52], [0.12, -1.22, -0.17], [0.37, -0.36, -1.91]]}], "infrared_active_frequencies_cm-1": [21, 54, 59, 107, 119, 128, 133, 136, 145, 148, 148, 149, 155, 155, 164, 182, 191, 197, 198, 209, 214, 221, 235, 238, 245, 257, 259, 265, 268, 273, 278, 285, 294, 306, 310, 328, 330, 336, 342, 346, 356, 368, 381, 392, 399, 415, 416, 425, 428, 434, 448, 455, 459, 462, 469, 469, 479, 531, 549, 580, 582, 585, 588, 597, 600, 606, 613, 616, 618, 632, 639, 665, 677, 682, 690, 873, 895, 901, 964, 997, 1000, 1039, 1045, 1061, 1088, 1130, 1130, 1138, 1153, 1161, 1192, 1194, 1211, 1217, 1235, 1242, 1264, 1279, 1362], "permittivity_that_each_adds": [0.02, 0.04, 0.0, 0.0, 0.0, 0.01, 0.01, 0.01, 0.22, 0.01, 0.15, 0.25, 0.02, 0.0, 0.12, 0.0, 0.05, 0.06, 0.0, 0.02, 0.0, 0.03, 0.05, 0.0, 0.04, 0.03, 0.06, 0.17, 0.19, 0.17, 0.01, 0.21, 0.17, 0.02, 0.11, 0.63, 0.0, 0.13, 0.07, 0.02, 0.13, 0.21, 0.04, 0.08, 0.04, 0.24, 0.02, 0.04, 0.22, 0.0, 0.0, 0.02, 0.0, 0.03, 0.01, 0.0, 0.0, 0.0, 0.0, 0.0, 0.0, 0.0, 0.01, 0.0, 0.0, 0.01, 0.0, 0.0, 0.01, 0.05, 0.0, 0.0, 0.0, 0.01, 0.0, 0.28, 0.17, 0.08, 0.18, 0.05, 0.01, 0.0, 0.02, 0.03, 0.0, 0.0, 0.0, 0.0, 0.01, 0.01, 0.02, 0.01, 0.01, 0.0, 0.06, 0.04, 0.05, 0.0, 0.0], "other_optical_frequencies_cm-1": [], "highest_polar_longitudinal_frequency_cm-1": 1362}, "ground_state": {"method": "r²SCAN", "program": "dft", "energy_above_hull_meV_per_atom": 25, "magnetic_order": "none"}, "notes_on_the_results": {"notes": ["Of the 5.32 that the ions add to the mean permittivity, 0.63 comes from the vibration at 328 cm⁻¹ (kinetic energy 61% O and 32% Al). The lowest vibration that adds 0.1 or more is at 145 cm⁻¹ (54% O, 24% Ta and 13% P), and adds 0.22. The polar vibrations' mean frequency, weighted by what each adds and taken over inverse squares, is 271 cm⁻¹. That leaves out those under 145 cm⁻¹, which together add only 0.09.", "The lowest optical vibration's kinetic energy is 96% O, and the highest one's 61% O, 23% P and 15% S.", "The lowest vibration at Γ, at 21 cm⁻¹, is too near zero to tell whether the crystal would distort."]}, "run_times": {"this_property": ["r²SCAN DFPT Γ-point phonons, permittivity and Born charges with their ground state (34 atoms, 3×3×3 k-mesh, further k-points of its own for the field's response): 85 s on 16 vCPUs (AMD EPYC)."]}}